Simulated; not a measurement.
{"formula": "LuRh4B4", "space_group": "I4_1/acd", "property": "electric field gradients and quadrupole couplings", "method": {"name": "r²SCAN", "program": "dft", "known_error": "In our tests on 74 crystals, 83 quadrupole couplings of various elements lay typically 10% from the measured ones, and within 25% four times in five, though small ones can be far off."}, "notes": ["The gradients are for atoms at rest. Vzz is the tensor's principal value of largest size. A coupling is the size of eQVzz/h, for the isotope's tabulated quadrupole moment Q (Stone, IAEA, INDC(NDS)-0833, 2021).", "Spin–orbit coupling is left out, which can move the gradients at and beside Lu. In our tests it moved some heavy elements' by next to nothing, and Bi's in Bi₂Se₃ by over half.", "The remaining notes are on the crystal's structure and ground state.", "A real form can lie above another if it is made at high pressure or temperature. DFT can also misrank two forms, as r²SCAN puts rutile above anatase, and hcp Co above bcc."], "caution": "Some of these results are doubtful; see the notes after them.", "values": {"sites": {"Lu": {"Vzz_1e21_V_per_m2": -12.1, "asymmetry": 0.28, "isotope": "175Lu", "quadrupole_coupling_size_MHz": 1018, "highest_NQR_line_MHz": 216}, "Rh": {"Vzz_1e21_V_per_m2": -1.34, "asymmetry": 0.73}, "B": {"Vzz_1e21_V_per_m2": -0.54, "asymmetry": 0.4, "Vzz_axis": "towards a neighbouring B", "isotope": "11B", "quadrupole_coupling_size_MHz": 0.533, "highest_NQR_line_MHz": 0.274}}}, "structure": {"origin_choice": 2, "cell": {"a": 7.467, "c": 14.782}, "sites": [["Lu", "8b", 0, 0.25, 0.125], ["Rh", "32g", 0.1162, 0.096, 0.4384], ["B", "32g", 0.1382, 0.0801, 0.2932]], "relaxed_in": "r²SCAN", "starting_structure": "a calculated one from the Materials Project"}, "ground_state": {"method": "r²SCAN", "program": "dft", "energy_above_hull_meV_per_atom": 26, "magnetic_order": "none"}, "notes_on_the_results": {"notes": ["By Löwdin's projections, B's p orbital along the axis of Vzz holds 0.88 electrons, and the two across it 0.84 each on average. These counts move charge from anions to cations, so they compare only between sites with like neighbours, and to about 0.03 electron. In our tests an imbalance of under 0.2 electron followed the gradient poorly.", "At Lu and Rh, a coarser mesh of k-points may change the gradient by up to a quarter, or by 0.04 × 10²¹ V/m² where it is small.", "The remaining notes are on the crystal's structure and ground state.", "Another structure of this formula, one from the Materials Project in space group Ccce, lies 6 meV per atom below the crystal."]}, "run_times": {"this_property": ["r²SCAN single point with electric field gradients, 2 runs (36 atoms): 20 s (147 k-points) and 30 s (245 k-points) on 16 vCPUs (Intel Xeon).", "r²SCAN single point (36 atoms, 245 k-points): 20 s on 16 vCPUs (AMD EPYC).", "Together these used 19 vCPU-minutes."]}}